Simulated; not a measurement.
{"series": "Ions by the loss of L from Co(MeCp)L (L neutral), in the gas", "what_changes": "the ligand L", "about": "These values are gathered from the members' own records, and the series may have further members that aren't given here. A pair of members is compared in the methods that have both. The methods disagree on it if two put it in opposite orders, each by more than any stated margin, and it's otherwise too close to tell if one is within that margin. Signs are counted likewise. A percentage is null where the mean size is within the margin. Agreement between methods doesn't show that they're right.", "quantities": [{"quantity": "the threshold at 0 K of dissociative ionisation, in eV", "methods_and_checks": ["A threshold is the least energy that an electron has to bring for the parts at rest, with no barrier or resonance calculated, and a negative one means that the step gives out energy. Single points in PySCF, in a triple-zeta basis with diffuse functions (quadruple zeta for CCSD(T)), on ωB97X-D3(BJ) structures, with a shared spin–orbit shift and, unless the value is vertical, zero-point energy. A member may never have been made. Each ion has the lowest form that any start reached. Other isomers weren't searched for, and may lie lower. The check that follows covers only the members that are marked as within it. On 16 measured thresholds of dissociative ionisation (of halomethanes, three hydrides and three carbonyls), ωB97M-V is off by a mean of 0.25 eV (2.1%), which passes the limit of 3% that was set beforehand, as do its trends."], "members": [{"member": "e⁻ + Co(MeCp)(chd) → Co(MeCp)⁺ + chd + 2 e⁻ (L = chd, 1,3-cyclohexadiene)", "note": "The double hybrid lies 0.71 eV outside the other functionals' range for this value. Either side may be wrong, as where one determinant describes a species badly.", "ωB97M-V": 8.89, "PBE0-D3(BJ)": 8.94, "r²SCAN-D4": 9.84, "B2GP-PLYP-D3(BJ)": 10.55}, {"member": "e⁻ + Co(MeCp)(C4H6) → Co(MeCp)⁺ + 1,3-C4H6 + 2 e⁻ (L = C4H6, butadiene)", "note": "The double hybrid lies 0.62 eV outside the other functionals' range for this value. Either side may be wrong, as where one determinant describes a species badly.", "ωB97M-V": 8.83, "PBE0-D3(BJ)": 8.88, "r²SCAN-D4": 9.76, "B2GP-PLYP-D3(BJ)": 10.37}, {"member": "e⁻ + Co(MeCp)(CO) → Co(MeCp)⁺ + CO + 2 e⁻ (L = CO, carbonyl)", "note": "In the reference determinant of B2GP-PLYP-D3(BJ), Co(MeCp)(CO) is a mixture of spins (⟨S²⟩ is 2.17, against 2.00 for a pure triplet), which makes B2GP-PLYP-D3(BJ) less sure.", "ωB97M-V": 8.37, "PBE0-D3(BJ)": 8.61, "r²SCAN-D4": 9.17, "B2GP-PLYP-D3(BJ)": 9.02}], "agreement": {"margin": 0.05, "all methods": {"on_each_member's_sign": {"agree": 3, "disagree": 0}, "on_each_pair's_order": {"agree": 3, "disagree": 0}}, "PBE0-D3(BJ) against ωB97M-V": {"on_each_member's_sign": {"agree": 3, "disagree": 0}, "on_each_pair's_order": {"agree": 3, "disagree": 0}, "mean_difference": 0.113, "mean_absolute_difference_as_percent_of_the_mean_size": 1.3, "mean_absolute_difference_in_changes_between_members_as_percent_of_their_mean_size": 36.5}, "r²SCAN-D4 against ωB97M-V": {"on_each_member's_sign": {"agree": 3, "disagree": 0}, "on_each_pair's_order": {"agree": 3, "disagree": 0}, "mean_difference": 0.893, "mean_absolute_difference_as_percent_of_the_mean_size": 10.3, "mean_absolute_difference_in_changes_between_members_as_percent_of_their_mean_size": 28.8}, "B2GP-PLYP-D3(BJ) against ωB97M-V": {"on_each_member's_sign": {"agree": 3, "disagree": 0}, "on_each_pair's_order": {"agree": 3, "disagree": 0}, "mean_difference": 1.28, "mean_absolute_difference_as_percent_of_the_mean_size": 14.8, "mean_absolute_difference_in_changes_between_members_as_percent_of_their_mean_size": 194.2}}}, {"quantity": "the threshold at 0 K of dissociative attachment, with the electron on what remains, in eV", "methods_and_checks": ["A threshold is the least energy that an electron has to bring for the parts at rest, with no barrier or resonance calculated, and a negative one means that the step gives out energy. Single points in PySCF, in a triple-zeta basis with diffuse functions (quadruple zeta for CCSD(T)), on ωB97X-D3(BJ) structures, with a shared spin–orbit shift and, unless the value is vertical, zero-point energy. A member may never have been made. Each ion has the lowest form that any start reached. Other isomers weren't searched for, and may lie lower. Thresholds of attachment aren't checked against measurements."], "members": [{"member": "e⁻ + Co(MeCp)(chd) → Co(MeCp)⁻ + chd (L = chd, 1,3-cyclohexadiene)", "ωB97M-V": 1.7, "PBE0-D3(BJ)": 1.72, "r²SCAN-D4": 2.36, "B2GP-PLYP-D3(BJ)": 2.91}, {"member": "e⁻ + Co(MeCp)(C4H6) → Co(MeCp)⁻ + 1,3-C4H6 (L = C4H6, butadiene)", "ωB97M-V": 1.64, "PBE0-D3(BJ)": 1.66, "r²SCAN-D4": 2.27, "B2GP-PLYP-D3(BJ)": 2.73}, {"member": "e⁻ + Co(MeCp)(CO) → Co(MeCp)⁻ + CO (L = CO, carbonyl)", "note": "In the reference determinant of B2GP-PLYP-D3(BJ), Co(MeCp)(CO) is a mixture of spins (⟨S²⟩ is 2.17, against 2.00 for a pure triplet), which makes B2GP-PLYP-D3(BJ) less sure.", "ωB97M-V": 1.18, "PBE0-D3(BJ)": 1.39, "r²SCAN-D4": 1.69, "B2GP-PLYP-D3(BJ)": 1.38}], "agreement": {"margin": 0.05, "all methods": {"on_each_member's_sign": {"agree": 3, "disagree": 0}, "on_each_pair's_order": {"agree": 3, "disagree": 0}}, "PBE0-D3(BJ) against ωB97M-V": {"on_each_member's_sign": {"agree": 3, "disagree": 0}, "on_each_pair's_order": {"agree": 3, "disagree": 0}, "mean_difference": 0.0833, "mean_absolute_difference_as_percent_of_the_mean_size": 5.5, "mean_absolute_difference_in_changes_between_members_as_percent_of_their_mean_size": 36.5}, "r²SCAN-D4 against ωB97M-V": {"on_each_member's_sign": {"agree": 3, "disagree": 0}, "on_each_pair's_order": {"agree": 3, "disagree": 0}, "mean_difference": 0.6, "mean_absolute_difference_as_percent_of_the_mean_size": 39.8, "mean_absolute_difference_in_changes_between_members_as_percent_of_their_mean_size": 28.8}, "B2GP-PLYP-D3(BJ) against ωB97M-V": {"on_each_member's_sign": {"agree": 3, "disagree": 0}, "on_each_pair's_order": {"agree": 3, "disagree": 0}, "mean_difference": 0.833, "mean_absolute_difference_as_percent_of_the_mean_size": 55.3, "mean_absolute_difference_in_changes_between_members_as_percent_of_their_mean_size": 194.2}}}]}